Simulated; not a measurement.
{"material": "amorphous Si₀.₇Zn₀.₃O₁.₇ on 4H-SiC", "family": "amorphous insulators on GaN and silicon carbide", "design": {"channel": "4H-SiC", "host": "Si", "guest": "Zn", "share": 0.3, "nitrogen": 0}, "what": "one cell of amorphous Si₀.₇Zn₀.₃O₁.₇", "formula": "Zn13O75Si31", "method": "Quenched from the melt with the learned potential PET-MAD, which also gave the vibrations, and relaxed with its cell in r²SCAN (our DFT code). The gap with vibrations is from one snapshot, so its difference from the gap at rest is noisy. A gap is at Γ. It passes over one filled level for every 20 anions, and up to as many empty ones that are spread over fewer than ten atoms. The optical permittivity is from r²SCAN in VASP.", "check_against_measurements": {"summary": "Barriers for holes were compared with 18 photoemission values from three groups, mostly of simple oxides on GaN. A change of insulator within one group's values was 0.63 eV off, against 1.03 eV for predicting no change, but among the metal oxides alone it was hardly better than predicting no change. Barriers for electrons failed the same check (1.6 eV off, no better than no change), and oxynitrides, the interface's own dipole and the other properties are unchecked.", "properties": {"barrier for holes": {"bar": "missed, with an error in a change of 0.63 eV, where 0.5 was allowed and predicting no change gives 1.03", "least_change_taken_as_resolved": "0.65 eV"}}, "failed": {"barrier for electrons": "an error in a change of 1.63 eV, against a bar of 0.50 and 1.60 for predicting no change"}}, "known_limit": "Against 12 measured cases on GaN and SiC, ten of this method's conduction edges were within about 0.8 eV, as often high as low. MgO's was about 3 eV too low, and that of an oxide of Al and Ti 1.5 eV too high. So a change in the barrier for electrons between insulators was no better than predicting none.", "caveats": ["By our own rule, a cell is partly crystallised if its cations' strongest Bragg peak is over half a perfect crystal's. Glassy ones have 0.15 to 0.4 of it, and some lie between.", "The hybrid's gaps of these glasses can miss those of real films by about 2 eV either way. Silica's is 9.9 eV against a measured 8.9 (Afanas'ev and Stesmans, 2000), and MgO's barriers on GaN are 2.3 eV for holes and 0.1 for electrons, against a measured 1.2 and 2.8 (Supardan and colleagues, 2019)."], "quench_ps": 14.4, "partly_crystallised": false, "density_g_cm3": 2.784, "optical_permittivity_zz": 2.347, "gap_ev": {"r2scan": 4.211, "hse06": 5.451, "dielectric_dependent_pbe0": 8.044, "dielectric_dependent_pbe0_with_vibrations": 7.763}, "cations": {"Si": {"anions_around": 4.0, "median_bond_angstrom": 1.62}, "Zn": {"anions_around": 3.615, "median_bond_angstrom": 1.968}}, "largest_force_left_ev_angstrom": 0.04, "structure_from_learned_potential": {"lattice_angstrom": [[12.057, 0.0, 0.0], [0.0, 12.057, 0.0], [0.0, 0.0, 12.057]], "sites_fractional": [["O", 0.3197, 0.8469, 0.1389], ["O", 0.1654, 0.4903, 0.1522], ["O", 0.9937, 0.5327, 0.7892], ["O", 0.5551, 0.2974, 0.9776], ["Si", 0.3965, 0.3644, 0.2468], ["O", 0.637, 0.5032, 0.7977], ["Si", 0.5617, 0.6087, 0.7664], ["O", 0.4934, 0.8854, 0.7793], ["Si", 0.3772, 0.4564, 0.7896], ["O", 0.5916, 0.6726, 0.4275], ["O", 0.4631, 0.4861, 0.2591], ["O", 0.9888, 0.8096, 0.2317], ["Si", 0.5734, 0.8363, 0.8767], ["O", 0.0589, 0.9088, 0.6947], ["Si", 0.8137, 0.89, 0.9414], ["O", 0.4353, 0.9925, 0.5911], ["Si", 0.6274, 0.186, 0.9542], ["Si", 0.1663, 0.8306, 0.6932], ["Si", 0.3991, 0.9581, 0.7157], ["Si", 0.1689, 0.7487, 0.447], ["Zn", 0.7493, 0.9567, 0.5473], ["O", 0.9235, 0.1749, 0.1117], ["Zn", 0.6234, 0.9584, 0.2536], ["Si", 0.9513, 0.2556, 0.216], ["O", 0.3112, 0.7748, 0.9361], ["Si", 0.6672, 0.6878, 0.5471], ["Zn", 0.9649, 0.7703, 0.0725], ["O", 0.1027, 0.9955, 0.2195], ["Si", 0.957, 0.4344, 0.8696], ["O", 0.8306, 0.7731, 0.9982], ["O", 0.5559, 0.0888, 0.2113], ["Si", 0.4228, 0.3196, 0.9912], ["O", 0.7868, 0.3884, 0.4329], ["O", 0.1076, 0.8258, 0.998], ["O", 0.4606, 0.2661, 0.3087], ["O", 0.9976, 0.3141, 0.8228], ["Zn", 0.6943, 0.4934, 0.9496], ["Si", 0.5145, 0.3336, 0.6072], ["O", 0.1725, 0.7579, 0.5818], ["O", 0.7895, 0.0957, 0.46], ["O", 0.5373, 0.0848, 0.9436], ["O", 0.942, 0.9715, 0.3732], ["Zn", 0.5123, 0.5326, 0.4239], ["Si", 0.956, 0.9804, 0.7462], ["O", 0.6729, 0.2467, 0.3232], ["O", 0.39, 0.3427, 0.1171], ["O", 0.7916, 0.0597, 0.2366], ["O", 0.5934, 0.7064, 0.854], ["O", 0.0162, 0.447, 0.9918], ["O", 0.1588, 0.6135, 0.9723], ["O", 0.3819, 0.0702, 0.7882], ["Si", 0.1503, 0.4051, 0.2543], ["Zn", 0.3516, 0.7959, 0.2855], ["O", 0.6937, 0.2052, 0.8399], ["O", 0.1559, 0.5127, 0.5706], ["O", 0.3412, 0.989, 0.9862], ["O", 0.4791, 0.4169, 0.5103], ["O", 0.7209, 0.8052, 0.5497], ["O", 0.4505, 0.3667, 0.7217], ["O", 0.0872, 0.4523, 0.3624], ["Zn", 0.7477, 0.1098, 0.728], ["Si", 0.0815, 0.5419, 0.0595], ["O", 0.1258, 0.8642, 0.3958], ["O", 0.9406, 0.1876, 0.3318], ["Zn", 0.1692, 0.3679, 0.6479], ["O", 0.5446, 0.0932, 0.4223], ["Si", 0.5811, 0.5273, 0.1899], ["O", 0.8431, 0.5831, 0.3465], ["O", 0.4298, 0.5794, 0.7748], ["O", 0.6492, 0.322, 0.623], ["O", 0.4982, 0.8378, 0.3066], ["O", 0.3565, 0.2076, 0.9546], ["O", 0.0711, 0.6548, 0.422], ["O", 0.8249, 0.9886, 0.034], ["O", 0.1553, 0.7338, 0.7926], ["O", 0.8529, 0.2423, 0.6737], ["Si", 0.04, 0.9121, 0.3022], ["Si", 0.8315, 0.5189, 0.4601], ["Si", 0.7449, 0.3586, 0.3053], ["Si", 0.8653, 0.0782, 0.3519], ["O", 0.8214, 0.4235, 0.8842], ["O", 0.074, 0.3052, 0.2072], ["Si", 0.3764, 0.8606, 0.0177], ["Zn", 0.1729, 0.9213, 0.1088], ["O", 0.7463, 0.578, 0.5446], ["Si", 0.5572, 0.1728, 0.3128], ["O", 0.2485, 0.4553, 0.7536], ["Si", 0.9826, 0.2296, 0.7193], ["O", 0.8499, 0.3465, 0.223], ["O", 0.2732, 0.3716, 0.2967], ["O", 0.6374, 0.0647, 0.6179], ["Si", 0.601, 0.7526, 0.311], ["Zn", 0.1308, 0.571, 0.7301], ["O", 0.5077, 0.8462, 0.9966], ["Si", 0.813, 0.0979, 0.1066], ["O", 0.3835, 0.4234, 0.9196], ["O", 0.7117, 0.1698, 0.0571], ["Zn", 0.7283, 0.3573, 0.7619], ["O", 0.6669, 0.4591, 0.268], ["O", 0.4671, 0.2092, 0.5835], ["O", 0.9479, 0.5009, 0.5235], ["O", 0.0744, 0.254, 0.626], ["Si", 0.0687, 0.5269, 0.4721], ["O", 0.5774, 0.6585, 0.642], ["O", 0.2833, 0.7117, 0.3924], ["O", 0.6914, 0.9011, 0.8812], ["Si", 0.4045, 0.0886, 0.9188], ["O", 0.9991, 0.1051, 0.7716], ["Si", 0.5221, 0.0907, 0.5557], ["Si", 0.1821, 0.7377, 0.9289], ["O", 0.5863, 0.6572, 0.2173], ["O", 0.9147, 0.9168, 0.8564], ["O", 0.9958, 0.6198, 0.1247], ["Zn", 0.7663, 0.2425, 0.5336], ["O", 0.7055, 0.8326, 0.2972], ["O", 0.2815, 0.8943, 0.7116], ["O", 0.8469, 0.9948, 0.6707], ["O", 0.5934, 0.5045, 0.063], ["Zn", 0.9538, 0.6619, 0.2783]]}, "structure_after_r2scan": {"lattice_angstrom": [[11.693, -0.092, 0.021], [-0.092, 12.135, 0.321], [0.021, 0.321, 12.288]], "sites_fractional": [["O", 0.3182, 0.8123, 0.1336], ["O", 0.1531, 0.4913, 0.1556], ["O", 0.9758, 0.5264, 0.7901], ["O", 0.548, 0.2869, 0.9843], ["Si", 0.396, 0.3645, 0.2397], ["O", 0.6274, 0.5039, 0.8187], ["Si", 0.5565, 0.6102, 0.7786], ["O", 0.4938, 0.8937, 0.7875], ["Si", 0.3625, 0.4632, 0.8014], ["O", 0.5774, 0.6827, 0.4438], ["O", 0.4551, 0.4858, 0.2367], ["O", 0.0214, 0.7933, 0.2178], ["Si", 0.5797, 0.8384, 0.8771], ["O", 0.0609, 0.9171, 0.6762], ["Si", 0.8239, 0.9031, 0.9328], ["O", 0.4561, 0.0219, 0.6139], ["Si", 0.6226, 0.179, 0.9552], ["Si", 0.1681, 0.836, 0.6831], ["Si", 0.4013, 0.9698, 0.7243], ["Si", 0.1901, 0.7394, 0.4475], ["Zn", 0.767, 0.934, 0.5373], ["O", 0.9282, 0.1891, 0.1086], ["Zn", 0.6471, 0.9592, 0.2826], ["Si", 0.9522, 0.2459, 0.2231], ["O", 0.3157, 0.7667, 0.9275], ["Si", 0.6586, 0.6814, 0.5559], ["Zn", 0.9734, 0.7706, 0.0642], ["O", 0.1262, 0.9881, 0.197], ["Si", 0.9504, 0.4234, 0.874], ["O", 0.8281, 0.799, 0.0144], ["O", 0.5778, 0.0875, 0.2275], ["Si", 0.4105, 0.3055, 0.9982], ["O", 0.7837, 0.3947, 0.4394], ["O", 0.1101, 0.8278, 0.9797], ["O", 0.4712, 0.2702, 0.2972], ["O", 0.9942, 0.3073, 0.8283], ["Zn", 0.6974, 0.4881, 0.9642], ["Si", 0.4961, 0.3657, 0.6065], ["O", 0.175, 0.7682, 0.5737], ["O", 0.7699, 0.0194, 0.4071], ["O", 0.5306, 0.0762, 0.952], ["O", 0.9746, 0.9449, 0.3573], ["Zn", 0.4276, 0.5924, 0.4692], ["Si", 0.9553, 0.9807, 0.733], ["O", 0.6816, 0.2417, 0.3472], ["O", 0.371, 0.3288, 0.1182], ["O", 0.8216, 0.0217, 0.2015], ["O", 0.6018, 0.7139, 0.8455], ["O", 0.0147, 0.4388, 0.9913], ["O", 0.1495, 0.6138, 0.9675], ["O", 0.3662, 0.068, 0.8018], ["Si", 0.1486, 0.4046, 0.2606], ["Zn", 0.3512, 0.8028, 0.2846], ["O", 0.6797, 0.2014, 0.836], ["O", 0.1645, 0.5163, 0.57], ["O", 0.3359, 0.9702, 0.9947], ["O", 0.46, 0.4517, 0.5109], ["O", 0.7165, 0.7951, 0.579], ["O", 0.4225, 0.3833, 0.7174], ["O", 0.0871, 0.4534, 0.3661], ["Zn", 0.7477, 0.115, 0.7248], ["Si", 0.0715, 0.5375, 0.0563], ["O", 0.1792, 0.847, 0.3615], ["O", 0.936, 0.1553, 0.3236], ["Zn", 0.1769, 0.376, 0.6574], ["O", 0.5205, 0.1029, 0.428], ["Si", 0.5815, 0.5305, 0.1944], ["O", 0.8419, 0.5863, 0.3469], ["O", 0.4196, 0.5858, 0.7969], ["O", 0.6324, 0.364, 0.6351], ["O", 0.5029, 0.8399, 0.3059], ["O", 0.3435, 0.1923, 0.967], ["O", 0.0866, 0.6549, 0.4186], ["O", 0.8585, 0.0183, 0.9891], ["O", 0.1525, 0.7371, 0.7831], ["O", 0.8502, 0.2483, 0.6752], ["Si", 0.0732, 0.8966, 0.2809], ["Si", 0.8295, 0.5241, 0.462], ["Si", 0.7471, 0.3571, 0.3153], ["Si", 0.8758, 0.034, 0.3254], ["O", 0.8123, 0.4075, 0.8963], ["O", 0.0787, 0.2973, 0.2251], ["Si", 0.38, 0.8385, 0.0183], ["Zn", 0.1849, 0.9269, 0.0774], ["O", 0.745, 0.5791, 0.5453], ["Si", 0.562, 0.173, 0.3186], ["O", 0.2291, 0.4679, 0.7702], ["Si", 0.9813, 0.2328, 0.7223], ["O", 0.8591, 0.3416, 0.2413], ["O", 0.2748, 0.3731, 0.3009], ["O", 0.6562, 0.1333, 0.592], ["Si", 0.6028, 0.749, 0.3214], ["Zn", 0.1131, 0.5747, 0.7291], ["O", 0.515, 0.8348, 0.9964], ["Si", 0.8304, 0.0967, 0.0863], ["O", 0.3733, 0.4087, 0.9224], ["O", 0.7147, 0.1597, 0.051], ["Zn", 0.7051, 0.3639, 0.7774], ["O", 0.6693, 0.4484, 0.259], ["O", 0.4592, 0.2406, 0.5754], ["O", 0.95, 0.5064, 0.5242], ["O", 0.0798, 0.2629, 0.6344], ["Si", 0.0752, 0.5268, 0.4712], ["O", 0.5651, 0.6414, 0.6485], ["O", 0.316, 0.695, 0.4169], ["O", 0.6955, 0.9131, 0.8788], ["Si", 0.3947, 0.079, 0.9289], ["O", 0.9944, 0.1028, 0.767], ["Si", 0.5234, 0.1266, 0.555], ["Si", 0.1809, 0.7358, 0.9179], ["O", 0.5897, 0.6537, 0.2358], ["O", 0.9184, 0.9, 0.8358], ["O", 0.9769, 0.613, 0.1103], ["Zn", 0.7416, 0.2765, 0.5547], ["O", 0.718, 0.8195, 0.3139], ["O", 0.2868, 0.8994, 0.7], ["O", 0.8422, 0.0007, 0.6591], ["O", 0.5995, 0.5279, 0.0673], ["Zn", 0.9484, 0.6571, 0.2616]]}, "run_times": ["r²SCAN and HSE06 on the channel's crystal in our DFT code (8 atoms): 8 s on 16 vCPUs (Intel Xeon).", "melt, quench and vibrations of the glass with PET-MAD, 6 runs (119 atoms): 2,493 to 3,565 s each on 4 vCPUs (AMD EPYC).", "r²SCAN relaxation of the glass in our DFT code, 6 runs (119 atoms): 314 to 859 s each on 16 vCPUs (AMD EPYC).", "levels of the glass in our DFT code, once with HSE06 and twice with dielectric-dependent PBE0, 6 runs (119 atoms): 268 to 503 s each on 16 vCPUs (AMD EPYC, Intel Xeon).", "melt and quench of the insulator on the channel with PET-MAD, 10 runs (288 atoms): 890 to 1,532 s each on 16 vCPUs (AMD EPYC, Intel Xeon).", "r²SCAN relaxation of the stack in our DFT code, 10 runs (384 atoms): 181 to 526 s each on 16 vCPUs (AMD EPYC, Intel Xeon)."]}